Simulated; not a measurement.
{"formula": "La2Pd6Si", "space_group": "P-3m1", "property": "orbital make-up of the electronic states", "method": {"name": "r²SCAN, with Löwdin's projections of the states", "program": "our DFT code", "known_error": "In our tests on 61 crystals, our DFT code and VASP agreed within 0.05 eV on a centre and 1 point on a share nine times in ten, but another choice of orbitals often changes a share by 10 to 60% of itself, and typically moves a centre by 0.1 eV, or by 0.3 for an early metal's d and 0.7 for a metal's p."}, "notes": ["Our DFT code projects the states on free atoms' orbitals, made orthogonal by Löwdin's method, and our own script averages over energy, so counts and shares are approximate.", "A shell's centre is the mean energy of the middle 80% of its filled states, over all its element's atoms, and its marks are the means around their 10% and 90% points. Its count includes its share of the bonds, so a formally empty shell has one too.", "Energies are from the Fermi level, and states are counted down to −12 eV, or −17 for La 5d and Si 3p. A shell may have gaps between its marks, so its centre is a mean and needn't be a level. Weight in a distant band can pull a mark far out, and the centre too.", "Densities of states are of both spins, and are converged to about 5%, except beside narrow peaks and in dips. Those at the Fermi level are averaged over about 0.1 eV, so beside a steep edge they take in its tail.", "The rest of the states lies in shells that aren't named, such as most elements' outer s, or in no orbital, as between the atoms. Most metals' empty p shells aren't projected on, so their neighbours' counts and shares take in part of that weight.", "The d shell of La is wide enough to take in part of the neighbours' states, so its weight in the filled states and at the Fermi level can be too high.", "The f shell of La is empty in the free atom, so its count is mixed in from other states, and its weight in the filled states and at the Fermi level depends much on the projection."], "structure": {"cell": {"a": 5.77, "c": 5.839}, "sites": [["La", "2d", "1/3", "2/3", 0.1892], ["Pd", "6i", 0.169, 0.831, 0.6984], ["Si", "1a", 0, 0, 0]], "relaxed_in": "r²SCAN", "starting_structure": "a calculated one from the Alexandria database"}, "values": {"filled_shells": {"La 5d": {"electrons_per_atom": 2.0, "centre_eV": -3.05, "lower_mark_eV": -5.3, "upper_mark_eV": -0.7}, "La 4f": {"electrons_per_atom": 0.2, "centre_eV": -2.63, "lower_mark_eV": -4.5, "upper_mark_eV": -0.5}, "Pd 4d": {"electrons_per_atom": 9.3, "centre_eV": -3.32, "lower_mark_eV": -4.8, "upper_mark_eV": -1.9}, "Si 3p": {"electrons_per_atom": 2.6, "centre_eV": -4.15, "lower_mark_eV": -5.8, "upper_mark_eV": -0.5}}, "states_at_the_fermi_level_per_eV_per_atom": 0.58, "mean_states_per_eV_per_atom_in_ranges_from_the_fermi_level": {"−1.5 to 0 eV": 0.36, "−0.3 to 0 eV": 0.42, "0 to 0.3 eV": 0.66, "0 to 1.5 eV": 0.48}, "shares_at_the_fermi_level_percent": {"Pd 4d": 35, "Si 3p": 23, "La 5d": 19, "La 4f": 3, "the rest": 20}, "states_at_the_fermi_level_per_eV_per_atom_of_its_element": {"La 5d": 0.5, "La 4f": 0.072, "Pd 4d": 0.3, "Si 3p": 1.17}}, "ground_state": {"method": "r²SCAN", "program": "our DFT code", "energy_above_hull_meV_per_atom": 43, "magnetic_order": "none"}, "notes_on_the_results": {"notes": ["Within 1.5 eV of the Fermi level the density of states, per eV and atom and averaged over about 0.1 eV, is highest (0.83) at the lower end of that range. Within 1.5 eV of the Fermi level it is lowest (0.22) at −0.45 eV.", "The remaining notes are on the crystal's structure and ground state.", "The crystal lies 43 meV per atom above another structure of this formula, one built by analogy with a form of La₂Pd₆Be, in space group R-3m."]}, "run_times": {"this_property": ["Our DFT code, r²SCAN single point with density of states (9 atoms, 294 k-points, 1,859-point k-mesh for the density of states): 39 s on 16 vCPUs (Intel Xeon)."]}}